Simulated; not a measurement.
{"step": "Si(CH3)(OC(CF3)(CHC(CF3)(O)))* → SiOC(CF3)(CHC(CF3)(O))* + CH3*", "face": "Cu(111)", "about": "Part of a network of reactions for the thermal atomic layer deposition of Cu on itself. The slab was cut from the crystal at rev-vdW-DF2's lattice (a = 3.608 Å), and is 6.2 Å thick, with its lowest 50% of atoms held. In rev-vdW-DF2's tests of this slab with Cl, CO and an adatom, a finer k-mesh than the energies' moved an energy of adsorption by up to 0.02 eV (1.4%), a wider cell (where the site was the same) by 0.03 eV (2.2%), and more held layers by 0.04 eV (3.0%), where the percentages are of those energies' mean size.", "method": "Plane-wave PAW DFT in our DFT code. rev-vdW-DF2 made the structures and vibrations, from starts that learned potentials proposed, and r²SCAN+rVV10, optB88-vdW and RPBE are single points on those structures. optB88-vdW is close kin to rev-vdW-DF2, so their agreement shows little, and RPBE has no dispersion, so it binds large fragments too weakly. A star marks what is adsorbed. Each fragment is alone in its cell on a clean face, where a film that grows is crowded and rough. Energies are electronic, with no zero-point energy unless they say so. The slab is Cu100, with its lowest 50 atoms held, in a cell of 1.41 nm² by 25 Å, with a dipole correction. Its k-mesh is 2×2 shifted for structures and 3×3 shifted for energies, which are extrapolated from a Gaussian smearing of 0.2 eV. Each energy had a search for lower electronic states. rev-vdW-DF2's also tested for a magnet, and the other methods have spin only where it found one. Wavenumbers are with the slab held still, so by the reduced mass the stretch of a bond to one of its atoms is too low, by up to about half where that atom is much the lighter. Reactants and products are each at their lowest found, and apart, from runs that aren't among those timed here. Atoms count as bonded within 1.22 times the sum of their covalent radii plus 0.1 Å, and hollows of different stacking aren't told apart.", "search": "The learned potential PET-MAD began 18 scans and 40 guesses with the bonds half made, and refined the lowest, which it also tried at 24 other places. Another learned potential climbed from 32 copies of the lowest tops. DFT tried 3 of the lowest paths, and a lower one may exist. Moves between sites and conformers are taken to be faster than the step. One calculator jumped between all these structures, which is the likely cause of any warning on its trajectory's energy.", "known_errors": ["Against 15 barriers of small molecules on Ru, Rh, Ir and NiAl, derived from measurements (three are those of functionals that match molecular beams, one of them RPBE), the mean absolute error was 0.41 eV (46% of the mean size) in rev-vdW-DF2, 0.50 (55%) in r²SCAN+rVV10, 0.35 (39%) in optB88-vdW and 0.16 (18%) in RPBE. On average rev-vdW-DF2 put the 7 from the gas 0.56 eV (77%) too low, the 5 splittings on the surface 0.29 eV (31%) too low and the 3 recombinations 0.28 eV (22%) too high. In rev-vdW-DF2, 29 differences between them of over 0.2 eV (0.87 on average) were 58% off, and 86% had the right sign. So rev-vdW-DF2 missed our pass mark (0.2 eV and 25%, with differences under 50% off and 85% right in sign). RPBE met it. Trends between faces are barely tested. No measured case had a halogen, a precursor or a large ligand, or was on Mo or a silicide.", "A random 162 steps were searched again on PET-MAD alone, about three times as hard and from another seed. In rev-vdW-DF2 its top was over 0.1 eV lower (about 14% of a typical barrier) in 24, and that much higher in 11. Only 10 of the lower ones were converged saddles that lead to the products, and those were at most 0.5 eV lower.", "As a test of the program alone, VASP made r²SCAN+rVV10 single points on the same structures for 1099 steps of smaller fragments without spin. Its barriers differed from our DFT code's by a mean 0.004 eV (0.6% of their mean size), and by at most 0.03."], "outcome": "The top is a saddle that was converged on DFT's forces, with a negative curvature along its mode. DFT relaxations from its two sides gave the structures before and after it. Those could stop at 0.05 eV/Å, so either may be a shelf and no true minimum.", "top_above_the_reactants_eV": {"r²SCAN+rVV10": 1.73, "optB88-vdW": 1.65, "RPBE": 1.51}, "reaction_energy_eV": {"rev-vdW-DF2": 1.26, "r²SCAN+rVV10": 1.21, "optB88-vdW": 1.32, "RPBE": 1.26, "range": "0.11 eV, 9% of their mean size (0.11 eV without RPBE)", "signs": "agree"}, "rates": {"about": "By transition-state theory, at kT/h over the highest in free energy of the top and the two sides, with no tunnelling, diffusion or count of equivalent paths. Where two fragments meet, a constant is per site, and is to be multiplied by both coverages. The adsorbate's atoms vibrate harmonically on a rigid slab, with imaginary modes and those under 50 cm⁻¹ raised to that, which understates the entropy of what is loosely bound.", "°C": [200, 300, 400], "forward": {"rev-vdW-DF2_zero_point_change_to_the_top_eV": -0.03, "rev-vdW-DF2_prefactor_over_the_top_at_300_°C_per_s": "3.8e+12", "log10_rate_constant_per_s": {"rev-vdW-DF2": [-4.6, -1.5, 0.6], "r²SCAN+rVV10": [-5.6, -2.4, -0.1], "optB88-vdW": [-4.7, -1.7, 0.5], "RPBE": [-3.2, -0.4, 1.5], "range": [2.4, 2.0, 1.6], "range_without_RPBE": [1.0, 0.9, 0.7]}}, "backward": {"rev-vdW-DF2_zero_point_change_to_the_top_eV": 0.02, "rev-vdW-DF2_prefactor_over_the_top_at_300_°C_per_s": "5.7e+12", "log10_rate_constant_per_s": {"rev-vdW-DF2": [8.5, 9.2, 9.7], "r²SCAN+rVV10": [7.0, 8.0, 8.7], "optB88-vdW": [9.0, 9.7, 10.1], "RPBE": [9.9, 10.4, 10.8], "range": [2.9, 2.4, 2.1], "range_without_RPBE": [2.0, 1.7, 1.4]}}}, "in_rev-vdW-DF2": {"apart": {"Si(CH3)(OC(CF3)(CHC(CF3)(O)))*": "Si to 3 Cu; C to 1 Cu (×3); O to 2 Cu", "CH3*": "C to 3 Cu", "SiOC(CF3)(CHC(CF3)(O))*": "O to 2 Cu; C to 1 Cu; Si to 4 Cu"}, "along_the_path": {"before": {"eV_against_the_top_on_the_structures_mesh": -1.42, "parting_C1–Si5_Å": 1.88, "bonded": "Si to 3 Cu; C to 1 Cu; O to 2 Cu"}, "top": {"eV_against_the_top_on_the_structures_mesh": 0.0, "parting_C1–Si5_Å": 2.68, "bonded": "C to 1 Cu (×2); Si to 4 Cu; O to 2 Cu"}, "after": {"eV_against_the_top_on_the_structures_mesh": -0.24, "parting_C1–Si5_Å": 3.53, "bonded": "C to 2 Cu; Si to 4 Cu; C to 1 Cu; O to 2 Cu"}}, "at_the_top": {"bonds_to_the_slab_Å": {"C1–Cu(s)": [2.08], "Si5–Cu(s)": [2.22, 2.24, 2.32, 2.55], "C10–Cu(s)": [2.1], "O11–Cu(s)": [2.02, 2.08]}, "own_bonds_Å": {"Si5–O6": 1.68, "O6–C7": 1.36, "C7–C8": 1.35, "C8–C10": 1.48, "C10–O11": 1.37, "C10–C12": 1.54, "C12–F13": 1.36, "C12–F14": 1.36, "C12–F15": 1.35, "C7–C16": 1.51, "C16–F17": 1.36, "C16–F18": 1.35, "C16–F19": 1.35}, "bader_charge_e": -0.61, "bader_charges_e": {"C1": -0.28, "Si5": 1.2, "O6": -1.33, "C7": 0.55, "C8": -0.01, "C10": 0.46, "O11": -1.04, "C12": 1.72, "F13": -0.65, "F14": -0.61, "F15": -0.64, "C16": 1.75, "F17": -0.63, "F18": -0.63, "F19": -0.61}, "work_function_eV": {"clean": 5.04, "with_it": 5.28}, "d_band_centre_of_the_bonded_atoms_when_clean_eV": -2.45, "largest_move_of_a_slab_atom_Å": 0.38, "wavenumbers_cm-1": "163i 30 39 43 49 58 61 64 108 115 135 141 181 193 215 238 253 268 306 321 334 362 374 401 455 481 493 536 562 574 601 626 659 679 694 740 753 818 869 990 1035 1052 1065 1083 1112 1123 1125 1183 1232 1287 1385 1395 1600 2924 3003 3052 3072", "structure_Å": "C1 0.00 0.00 2.39; H2 0.90 0.39 2.89; H3 -0.90 0.24 2.96; H4 0.09 -1.10 2.33; Si5 -0.11 2.54 1.53; O6 0.52 2.90 3.04; C7 1.27 4.01 3.29; C8 1.00 5.26 2.86; H9 1.73 6.04 3.07; C10 -0.24 5.69 2.17; O11 -0.17 6.95 1.62; C12 -1.47 5.60 3.10; F13 -2.61 6.06 2.51; F14 -1.28 6.38 4.19; F15 -1.72 4.35 3.54; C16 2.54 3.65 4.02; F17 3.26 2.73 3.33; F18 3.34 4.73 4.21; F19 2.28 3.11 5.23; Cu(s) -0.22 0.52 0.38; Cu(s) -1.71 2.74 -0.02; Cu(s) 1.27 2.78 -0.19; Cu(s) -0.27 4.76 0.29; Cu(s) 1.10 7.22 0.07; Cu(s) -1.51 7.22 0.06"}}, "notes": ["Whatever has over nine atoms other than H is in a wider cell than the rest. Each energy is taken against its own cell's clean slab."], "run_times": ["a search for a fragment's poses with the learned potential PET-MAD (119 atoms): 1,048 s on 16 vCPUs (Intel Xeon).", "a search for a step's saddles with the learned potential PET-MAD (119 atoms): 3,424 s on 16 vCPUs (Intel Xeon).", "rev-vdW-DF2 search for a saddle and its ends in our DFT code, with the learned potential PET-MAD choosing the steps, 2 runs (119 atoms): 1,510 to 2,367 s each on 16 vCPUs (AMD EPYC).", "rev-vdW-DF2 relaxation of a slab in our DFT code (100 atoms): 52 s on 16 vCPUs (AMD EPYC).", "rev-vdW-DF2 single point on a slab in our DFT code, with a search for lower electronic states, 3 runs (100 to 119 atoms): 39 to 869 s each on 16 vCPUs (AMD EPYC, Intel Xeon).", "r²SCAN+rVV10 single point on a slab in our DFT code, with a search for lower electronic states, 2 runs (100 to 119 atoms): 264 to 912 s each on 16 vCPUs (AMD EPYC, Intel Xeon).", "optB88-vdW single point on a slab in our DFT code, with a search for lower electronic states, 2 runs (100 to 119 atoms): 194 to 255 s each on 16 vCPUs (Intel Xeon).", "RPBE single point on a slab in our DFT code, with a search for lower electronic states, 2 runs (100 to 119 atoms): 118 to 169 s each on 16 vCPUs (AMD EPYC, Intel Xeon).", "searches for saddles and their ends with a learned potential, and not DFT (119 atoms): 32 s on one shared H100.", "rev-vdW-DF2 force constants of an adsorbate by finite differences in our DFT code, 4 runs (119 atoms): 1,257 to 4,757 s each on 16 vCPUs (Intel Xeon)."]}